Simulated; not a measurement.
{"formula": "HfGeMoO6", "space_group": "P4_2nm", "property": "lattice thermal conductivity", "of": {"temperature_K": 300}, "method": {"name": "harmonic phonons by finite displacements in r²SCAN+U", "program": "Our DFT code for the forces and phonopy 4.13 for the interpolation, with our own scripts for the force constants and sums", "known_error": "In our tests of r²SCAN, 11 of 136 crystals with a measured structure had an imaginary mode, and in 7 crystals whose lowest mode was at 20i to 73i cm⁻¹, VASP's lay within 9 cm⁻¹ of it."}, "notes": ["The values leave out spin–orbit coupling.", "The remaining notes are on the crystal's structure and ground state.", "The gap in r²SCAN+U may be too narrow, but a U on Mo or W can also open a gap in a crystal that is really a metal.", "r²SCAN+U can choose the wrong magnetic order, or give one to a crystal that really has none."], "caution": "Some of these results are doubtful; see the notes after them.", "values": {"conductivity_W_per_m_K": null}, "structure": {"cell": {"a": 4.65, "c": 9.259}, "sites": [["Hf", "2a", 0, 0, 0], ["Ge", "2a", 0, 0, 0.3376], ["Mo", "2a", 0, 0, 0.6715], ["O", "4c", 0.1868, 0.1868, 0.4942], ["O", "4c", 0.1936, 0.1936, 0.1813], ["O", "4c", 0.2117, 0.2117, 0.8365]], "relaxed_in": "r²SCAN+U (U = 2.7 eV on Mo)", "starting_structure": "a calculated one from the Alexandria database"}, "ground_state": {"method": "r²SCAN+U", "program": "our DFT code", "energy_above_hull_meV_per_atom": 80, "magnetic_order": "antiferromagnetic"}, "notes_on_the_results": {"notes": ["No conductivity was calculated, since the Boltzmann equation needs every phonon to be real.", "There are imaginary modes at 6 of the 6 wavevectors that were calculated. The lowest calculated mode is 576i cm⁻¹ at Γ. It has 93% of its kinetic energy on O. O moves furthest. So the crystal, as calculated, would distort at 0 K.", "In a magnet with a gap, an imaginary mode of over half the spectrum's highest frequency may mean that the electrons' calculated state is itself unstable, or nearly so, to another order of charges or orbitals. Its size may then be far off, and it needn't show that the real crystal distorts."]}, "run_times": {"this_property": ["Our DFT code, r²SCAN+U single point, 74 runs (spin-polarised): from 43 s (36 atoms, 64 k-points) to 8.9 min (72 atoms, 32 k-points) on 16 vCPUs, summing to 3.9 h.", "Our DFT code, PBEsol+U single point, 2 runs (36 atoms, 32 k-points, spin-polarised): 28 to 29 s each on 4 vCPUs (Intel Xeon).", "Our DFT code, PBEsol+U single point (36 atoms, 100 k-points, spin-polarised): 27 s on 16 vCPUs (Intel Xeon).", "Our DFT code, PBEsol+U search for the lowest filling of the orbitals (36 atoms, 9 k-points, spin-polarised, light settings): 64 s on 4 vCPUs (AMD EPYC).", "Our DFT code, PBEsol+U relaxation (36 atoms, 32 k-points, spin-polarised, 6 steps): 17 s on 16 vCPUs (Intel Xeon).", "Our DFT code, PBEsol+U single point with band energies, 2 runs (36 atoms, 100 k-points, spin-polarised): 41 s (bands at 30 k-points) and 99 s (bands at 41 k-points) on 16 vCPUs (Intel Xeon).", "Our DFT code, PBEsol+U DFPT permittivity and Born charges with their ground state (36 atoms, 32 k-points, further k-points of its own for the field's response, spin-polarised): 4.3 min on 16 vCPUs (Intel Xeon).", "phonopy, phonon spectrum and thermal properties from given force constants (18 atoms): 4 s on 4 vCPUs (AMD EPYC).", "phonopy, phonon density of states from given force constants (18 atoms): 3 s on 4 vCPUs (AMD EPYC).", "Together these used 65 vCPU-hours."]}}